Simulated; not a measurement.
{"property": "core-level binding energies and their shifts (XPS)", "surface": "amorphous HfO₂ with 6.7 OH per nm²", "species": "HCl (hydrogen chloride), after a reaction on the surface. It is split into Cl (bonded to the surface's Hf) and H (bonded to the surface's O). Within the adsorbate 1 Cl–H bond opened. Within the slab 1 Hf–O bond opened and 2 Hf–O bonds formed.", "structure_from": "r²SCAN+rVV10 in our DFT code relaxed it, after a search with a learned potential. That search was for the whole adsorbate and met this product on the way, so other products may lie lower, and the barrier to it wasn't calculated. In that functional it lies at -1.62 eV from the clean slab and the free adsorbate.", "series": ["Core levels of the products of the adsorption of the hydrides of Si, P, S and Cl on amorphous HfO₂ with 6.7 OH per nm², changing the element", "Core levels of the products of the adsorption of the hydrogen halides on amorphous HfO₂ with 6.7 OH per nm², changing the halogen", "Core levels of the products of the adsorption of chlorinating gases on amorphous HfO₂ with 6.7 OH per nm², changing the gas", "Core levels of the products of the adsorption of HCl on hydroxylated amorphous oxides, changing the oxide", "Core levels of the products of the adsorption of HCl on hydroxylated HfO₂, changing its form and face", "Core levels of the products of the adsorption of HCl on amorphous HfO₂, changing how the surface is ended"], "slab": "The slab was cut from a glass that the learned potential PET-MAD-S 1.6 quenched from the melt, and that r²SCAN+rVV10 relaxed to zero stress. Its lower part is held, and carries three split water molecules. That potential placed the water, and annealed the slab, and r²SCAN+rVV10 then chose among several forms. Here its cell has 63 O, 28 Hf, 15 H and Cl in all, on 1.19 nm², which makes 0.84 of the added species per nm². This is one patch of 1.2 nm² of one glass, whose sites differ from each other and from other patches'.", "definition": "A binding energy is the energy that takes one electron out of that atom's core shell, with the other electrons relaxed and the nuclei held, as in the main line of an X-ray photoelectron spectrum (XPS). It counts from the clean face's vacuum level, with the substrate's own lines held where they are on the clean face, as spectra are aligned in practice. A measured spectrum counts from the sample's Fermi level, and so lies several eV lower, so it's the distances between the lines here, the substrate's included, that compare with one. A shift is this line less the other, so that a positive one is a higher binding energy. Its initial-state part is the change in the depth of the shell's Kohn–Sham level without a hole, and its final-state part is the rest, which is negative where the hole is better screened. Satellites, multiplets and vibrations are left out.", "method": "Plane-wave PAW DFT in VASP 6.6.1, in r²SCAN, HSE06 and PBEsol, all on that one structure, with a cutoff of 450 eV, real-space projectors, Gaussian smearing of 0.05 eV, the Γ point, and the Coulomb kernel cut off across the vacuum. The PAW files are O, Hf_sv_GW, H and Cl_GW. Each energy is the difference of two self-consistent total energies, with and without the hole (ΔSCF). The hole is spherical and has no spin, and the rest of the core is frozen. The runs have no spin. The electron leaves the slab. Our own classical correction turns the thin slab, with a hole in every cell, into a thick solid with one hole. It treats the hole as a charge in a layered dielectric (after Komsa and Pasquarello, Phys. Rev. Lett. 110, 095505, 2013), whose permittivity is the slab's own answer to a field in r²SCAN. With a hole the bands' fillings are held, with few or no empty bands, so VASP's warnings of too few bands and of their order are expected. The energy is minimised until a step gains under 3 meV, or for at most 16 steps (twice, if those still gain over 30), in PBEsol from the ground state's orbitals, and then in each other functional from the last one's. That aims at the state which grows out of the ground state, though where the hole pulls an empty level down, electrons can drift into it. Charges are Bader's, from critic2, and count the hole's own. They're only a rough guide to a shift, since a hole makes its atom's basin swell, and the border between two atoms of one element moves easily. So a species' gain of Bader electrons overstates what the hole draws from the slab, most of all where its atom is bonded to the surface. A bond here is a distance within about 0.4 Å of the sum of two covalent radii.", "scale": "The calculation gives only differences, so each functional is made to match one measured line of each element, which no shift depends on: Cl 2p3/2 at 207.39 eV in HCl gas (as given by Beach, 1985); Hf 4f7/2 at 14.2 eV from the Fermi level in hafnium (as given by the X-Ray Data Booklet), with HSE06 made to match r²SCAN on HfCl4 gas instead; O 1s at 539.9 eV in H2O gas (as given by Ozaki et al., 2016). ", "known_errors": "Our lab check was on OH, water and small molecules on oxides, half of them on TiO₂. r²SCAN missed 14 measured shifts between two lines of one element in one sample by 0.30 eV on average, or 11% of their mean size (HSE06 by 0.31 eV and PBEsol by 0.29 eV), and by 1.1 at most, and had the right sign in 14 of the 14 of 0.2 eV or more. It missed 4 distances between lines of unlike elements by 0.34 eV on average, or 0.16% (HSE06 by 0.26 eV and PBEsol by 0.53 eV), and by 0.5 at most. That met our own marks. It had no case like this one, with such a species on this sort of substrate, so these values' errors may be larger. A transition metal's own line in a compound is less sure: r²SCAN missed 6 measured shifts of Ti, Cr, Fe and Co between gases by 0.45 eV on average, or 18% (HSE06 by 0.30 eV). The scale of Hf is set in a metallic crystal, and carries over to other materials less well. On such scales r²SCAN's binding energies of gases were off from measurements by -0.1 to +0.1 eV for Sn, -1.2 to -0.3 eV for Ti, -1.1 to -0.3 eV for Cr, +0.3 to +0.4 eV for Fe and +0.2 to +0.9 eV for Co (at most 0.3%), and no other element was tested. A distance between such a line and another element's has that error too, and shifts between like compounds should be surer. On the molecules by which we chose the PAW files, r²SCAN's shifts differed on average from those of all-electron PySCF, whose whole core relaxes, by 0.09 eV for Cl (3%; 7 molecules; 0.03 eV in the final-state part alone), 0.04 eV for Hf (2%; 3 molecules; 0.25 eV in the final-state part alone) and 0.03 eV for O (2%; 8 molecules; 0.05 eV in the final-state part alone). In tests on a few insulators and semiconductors, a line moved by 0.03 eV on average and 0.16 at most with the holes twice as far apart, at the same coverage (21 holes, in PBEsol); by 0.03 eV on average and 0.10 at most with a thicker slab (9 holes, in PBEsol); by 0.01 eV on average and 0.08 at most with a finer k-mesh (15 holes, in PBEsol); by 0.03 eV on average and 0.13 at most with a cutoff of 600 eV and exact projectors (9 holes, in r²SCAN). Between our thin slabs of one compound, the distance of the substrate's own lines from each other varies by up to about 0.4 eV (0.7 in SrTiO₃). No shift of a surface species from a free molecule was checked against measurements, and such a one also has the error of the face's vacuum level. The lines are for this coverage, and include the field of the species in the other cells. In three PBEsol tests outside metals, a quarter of the coverage moved a line by 0.14 to 0.37 eV, or 14 to 27% of the species' change to the vacuum level. A line also depends on its structure: bonds 0.02 Å shorter moved one molecule's Hf 4f by 0.22 eV.", "not_calculated": "The lines of 1 further sort of atom in or beside the species.", "substrate": {"about": "Its own lines are of a hole on one atom near the clean slab's middle, which is only 6 Å under its outermost atoms, moved by their initial-state shifts to the mean of that element's atoms there.", "binding_energy_eV": {"Hf 4f7/2": {"r²SCAN": 20.53, "HSE06": 20.5, "PBEsol": 20.19}, "O 1s": {"r²SCAN": 534.35, "HSE06": 534.35, "PBEsol": 534.51}}, "standard_deviation_of_those_atoms'_levels_in_r²SCAN_eV": {"Hf": 0.2, "O": 0.3}, "electronic_permittivity_in_the_slab's_middle_in_r²SCAN": 4.4, "change_of_the_vacuum_level_from_the_clean_face's_in_r²SCAN_eV": 0.24}, "lines": [{"line": "Cl 2p3/2", "atom": "Cl1", "which_is": "Cl, bonded to Hf of the surface", "atoms_like_it_with_itself": 1, "bond_lengths_ang": {"surface Hf": [2.53]}, "height_over_the_clean_face's_outermost_heavy_atom_ang": 0.9, "binding_energy_eV": {"r²SCAN": 202.97, "HSE06": 203.02, "PBEsol": 203.01}, "shifts": [{"from": "free HCl's Cl bonded to H", "eV": {"r²SCAN": -4.42, "HSE06": -4.37, "PBEsol": -4.38}, "initial-state_part_in_r²SCAN_eV": -2.09, "final-state_part_in_r²SCAN_eV": -2.33}], "in_r²SCAN": {"bader_charge_without_and_with_the_hole_e": [-0.74, 0.05], "species'_gain_of_bader_electrons_with_the_hole": 0.21, "correction_for_the_hole's_images_already_included_eV": 2.97}}, {"line": "Hf 4f7/2", "atom": "Hf2", "which_is": "surface Hf bonded to 6 O, and to Cl of the species", "atoms_like_it_with_itself": 1, "bond_lengths_ang": {"O": [2.01, 2.12, 2.15, 2.17, 2.18, 2.28], "species Cl": [2.53]}, "height_over_the_clean_face's_outermost_heavy_atom_ang": -1.4, "binding_energy_eV": {"r²SCAN": 21.53, "HSE06": 21.56, "PBEsol": 21.1}, "shifts": [{"from": "the substrate's own line", "eV": {"r²SCAN": 1.0, "HSE06": 1.06, "PBEsol": 0.92}, "initial-state_part_in_r²SCAN_eV": 0.73, "final-state_part_in_r²SCAN_eV": 0.27}], "in_r²SCAN": {"bader_charge_without_and_with_the_hole_e": [2.65, 2.78], "correction_for_the_hole's_images_already_included_eV": 2.66}}, {"line": "O 1s", "atom": "O3", "which_is": "surface O bonded to 2 H and Hf", "atoms_like_it_with_itself": 1, "bond_lengths_ang": {"H": [0.96, 1.05], "Hf": [2.17]}, "hydrogen_bonds": ["donated to O, 1.41 Å from the H"], "height_over_the_clean_face's_outermost_heavy_atom_ang": -0.1, "binding_energy_eV": {"r²SCAN": 537.81, "HSE06": 537.83, "PBEsol": 537.73}, "shifts": [{"from": "the substrate's own line", "eV": {"r²SCAN": 3.46, "HSE06": 3.48, "PBEsol": 3.21}, "initial-state_part_in_r²SCAN_eV": 1.64, "final-state_part_in_r²SCAN_eV": 1.82}], "in_r²SCAN": {"bader_charge_without_and_with_the_hole_e": [-1.34, null], "correction_for_the_hole's_images_already_included_eV": 2.83}}, {"line": "O 1s", "atom": "O4", "which_is": "surface O bonded to 3 Hf", "atoms_like_it_with_itself": 1, "bond_lengths_ang": {"Hf": [2.0, 2.07, 2.17]}, "height_over_the_clean_face's_outermost_heavy_atom_ang": -3.9, "binding_energy_eV": {"r²SCAN": 534.24, "HSE06": 534.24, "PBEsol": 534.4}, "shifts": [{"from": "the substrate's own line", "eV": {"r²SCAN": -0.1, "HSE06": -0.11, "PBEsol": -0.11}, "initial-state_part_in_r²SCAN_eV": -0.19, "final-state_part_in_r²SCAN_eV": 0.09}], "in_r²SCAN": {"bader_charge_without_and_with_the_hole_e": [-1.27, -0.78], "correction_for_the_hole's_images_already_included_eV": 2.38}}, {"line": "Hf 4f7/2", "atom": "Hf5", "which_is": "surface Hf bonded to 7 O", "atoms_like_it_with_itself": 1, "bond_lengths_ang": {"O": "2.00 to 2.48"}, "height_over_the_clean_face's_outermost_heavy_atom_ang": -2.5, "binding_energy_eV": {"r²SCAN": 21.14, "HSE06": 21.17, "PBEsol": 20.75}, "shifts": [{"from": "the substrate's own line", "eV": {"r²SCAN": 0.62, "HSE06": 0.67, "PBEsol": 0.57}, "initial-state_part_in_r²SCAN_eV": 0.44, "final-state_part_in_r²SCAN_eV": 0.18}], "in_r²SCAN": {"bader_charge_without_and_with_the_hole_e": [2.66, 2.81], "correction_for_the_hole's_images_already_included_eV": 2.44}}], "agreement_of_the_functionals": {"shifts_whose_sign_they_agree_on": 5, "shifts_whose_sign_they_disagree_on": 0, "their_mean_span": "0.11 eV, or 6% of the shifts' mean size"}, "clean_face's_top_atoms'_binding_energies_in_r²SCAN_eV": ["O bonded to H and 2 Hf, 2.6 Å deep: 535.39", "O bonded to H and 2 Hf, 1.3 Å deep: 536.52", "Hf bonded to 6 O, 3.3 Å deep: 20.79", "O bonded to H and Hf, 1.5 Å deep: 535.20", "Hf bonded to 7 O, 3.3 Å deep: 20.74", "O bonded to 3 Hf, 3.4 Å deep: 534.43", "O bonded to 4 Hf, 3.5 Å deep: 533.94", "O bonded to 4 Hf, 3.2 Å deep: 534.44"], "structure": {"about": "In Å, with z along the outward normal. The atoms with lines are numbered, and the rest of the species and the slab's nearest atoms follow.", "cell_ang": [[11.045, 0.0, 0.0], [-0.301, 10.819, 0.0], [0.0, 0.0, 24.0]], "atoms": ["Cl1 0.00 0.00 0.00", "Hf2 1.03 0.33 -2.29", "O3 2.42 1.33 -0.95", "O4 0.71 -1.87 -4.79", "Hf5 1.59 -3.04 -3.43", "H 2.20 1.43 -0.02", "H 3.17 1.98 -1.31", "O 0.12 0.55 -4.06", "O 3.35 -2.70 -4.39", "O 1.34 -4.53 -4.82", "Hf -1.23 -1.30 -4.31", "O 2.64 1.03 -3.49", "O 2.30 -1.41 -2.20", "Hf 0.91 -0.67 -6.58", "O -0.13 2.18 -2.18", "O 0.26 -4.62 -2.68", "O -0.16 -1.60 -2.44", "H -0.54 -1.69 -1.55", "O 3.31 -4.47 -2.66", "O 4.08 2.72 -2.08", "H 2.47 0.58 -4.37", "O -1.06 -0.52 -6.23", "O 1.16 -2.54 -7.32", "H 3.24 -1.22 -2.29", "O 2.67 -0.24 -5.77", "O -1.59 -3.40 -4.30", "H -0.31 2.62 -1.35", "H -0.41 -4.46 -2.01", "H 3.07 -5.29 -2.22"]}, "run_times": ["the ground state of a slab in VASP, in PBEsol and then r²SCAN and then HSE06, with its answer to a field (107 atoms): 1,908 s on 16 vCPUs (AMD EPYC).", "a core hole of a slab in VASP, in PBEsol and then r²SCAN and then HSE06, 5 runs (107 atoms): 1,107 to 1,834 s each on 16 vCPUs (AMD EPYC, Intel Xeon)."]}